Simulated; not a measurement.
{"subject": "A step of wet etching: the Si–N bond of Si(NH₂)₂–NH in the ring Si(NH₂)₂NH(SiH₂NH)₃, attacked in water by HF, with 3 further water molecules", "context": "The cluster is a free molecule that stands for one site of silicon nitride, with no lattice to hold it. The etchant is met in dilute HF. Clusters and etchants are crossed systematically, so this needn't be a workable etch, and one step's rate isn't a film's etch rate.", "cluster_smiles": "N[Si:1]1(N)N[SiH2]N[SiH2]N[SiH2][NH:2]1", "etchant_smiles": "[FH:3]", "numbered_atoms": "1 is the centre, 2 leaves it, and 3 or an atom like it attacks. Protons on N, O, S and halogens are free to move, so the names are of the starting forms.", "total_charge": 0, "method": {"search": "A learned potential (OrbMol-v2), with a correction for the solvent that we fitted to DFT, searched at random for the complexes, intermediates and saddles, with protons passing directly or by way of the other molecules. It kept only paths on which the named etchant breaks the named bond, though a water may bind the centre too, and which leave the cluster's other bonds whole. So an attack by another of the molecules, on another bond or on a capping group may be faster. Most of that search ran on a quicker network that we taught to copy the potential, which then refined the lowest. All structures are closed shells, so no path by way of radicals, or of the solid's own electrons and holes, was searched.", "structures_and_vibrations": "B3LYP-D4 in PySCF, in a C-PCM continuum of water with SMD's radii (but at least 2 Å for metals), then converged the lowest candidates, followed each saddle downhill to both its ends by relaxations in short steps, and gave the vibrations, by differences of its forces. Its basis is def2-SVP on H to F, and def2-TZVP on heavier atoms without the main groups' f functions, with diffuse functions on N, chalcogens and halogens. Every structure, vibration and energy here is from DFT or beyond. ", "energies": "Final energies are single points by PySCF, in the def2-TZVPD basis with density fitting, in SMD's continuum of water at 25 °C, with SMD18's radii for Br and I and at least 2 Å for each metal. Elements past Kr have def2's scalar-relativistic core potentials, and there is no other relativity, no spin–orbit coupling and no counterpoise correction. The second continuum is C-PCM, with 1.2 times the van der Waals radii (1.32 Å for H, and at least 2.4 Å for metals) and no surface tensions. The values in a vacuum are on the same structures. There most ions with two or more negative charges don't bind their last electrons, which only the basis holds in. CCSD(T) is a composite estimate of its basis limit in a vacuum, with ωB97M-V's solvation energy added: Hartree–Fock in quadruple zeta, MP2's correlation extrapolated from triple and quadruple zeta (both by PySCF), and Psi4's DLPNO-CCSD(T) less its local MP2 in triple zeta, with its normal cut-offs, but for a tight one on pairs and looser ones on triples. The bases are jun-cc-pV(n+d)Z for H, B to F and Al to Cl, cc-pwCVnZ for the d block, and aug-cc-pwCVnZ less its highest diffuse shell for the heavier p block, with core potentials from Cu on. The d block's outer cores and the heavier p block's d shells are correlated, and other cores are frozen. On 14 small reactions of ours, the local approximation was 0.014 eV (0.6% of their mean size) from canonical CCSD(T) on average, and at most 0.04 eV (3%), and bound every complex a little too weakly.", "charges_and_bond_orders": "Charges, Wiberg's bond orders (both in intrinsic atomic orbitals) and frontier levels are ωB97M-V's in SMD. Atoms are numbered by their lines in that point's own structure, and angles are in degrees.", "free_energies": "A free energy adds to each method's energy the zero-point and thermal terms of a rigid rotor and harmonic oscillator, with Grimme's free-rotor entropy for soft modes, at 1 mol/L. Each state is the lowest arrangement that was found for it, with no symmetry number or entropy of conformers, so values are for one bond. Changes of conformer and of hydrogen bonds, the moves of protons away from an intermediate's centre or within the reactants' and products' complexes, and a metal's uptake of water are all taken to be fast.", "barriers_and_rates": "The barrier is the largest rise in free energy along the path, from the separate reactants, their complex, or any intermediate that is reached before that rise's top. B3LYP-D4, with estimated thermal terms, judges which minima off the path are so reached. But where such a minimum seemed deep enough to raise the barrier, and its way in lay within about 30 kJ/mol of that top, ωB97M-V at 25 °C settles it for all methods. Every method's barrier is along the path that is lowest by ωB97M-V, which needn't be its own lowest. Rates are Eyring's, with no tunnelling or recrossing. The continuum is that of pure water at 25 °C at every temperature, which is a rough stand-in for a hot or concentrated bath, and its own entropy is counted in the energy. Bringing molecules together costs a gas's entropy here, so a barrier from the separate reactants probably grows too fast with temperature, by roughly 15 kJ/mol in 100 K, and these rates give no reliable activation energy."}, "known_errors": "These calculations missed their check against measurements, in every method. On 31 measured rates of molecules in water, ωB97M-V's barriers are 13 kJ/mol (17%) off on average, which is over a hundredfold in rate. It orders 49 of 53 clearly different pairs of molecules' rates rightly, but its differences are about as far off as the measured ones are large. Against 19 etch rates of Si, Ge and their compounds, each taken as one site's barrier, it's 27 kJ/mol (30%) off, and orders only 16 of 21 clear pairs rightly, so it doesn't predict selectivities. Its 22 activation energies are 30 kJ/mol (51%) too low on average. No molecule tested an oxidation, fluoride's attack on Si, or any bond of Si or Ge but Si–O, and nothing tested HfO₂, ZrO₂, a low-k film or any III–V compound but AlN. For Si–N bonds, ωB97M-V's barriers are 38 kJ/mol (40%) too low on average against six etch rates of silicon nitride, and they wrongly make it faster than silica in dilute HF. In our own tests, three new searches in place of the one, with an earlier and less thorough way of following them up, moved 102 barriers by 4 kJ/mol (6%) on average, 13 of them by over 10, and by at most 26. Converging and vibrating the structures again in a triple-zeta basis on every atom moved 21 smaller cases' barriers by 1.2 kJ/mol (1.4%) on average, and by at most 4. The forces leave out the grid's response. Adding it, on a finer grid, moved 34 structures' free energies by 0.3 kJ/mol on average (0.4% of a typical barrier), and by at most 3.", "separate_reactants": {"about": "The zero of every level is the cluster alone at 1 mol/L, and the etchant together with its waters at 1 mol/L, each in the continuum.", "cluster": {"centre": "Si2", "centre's_charge": 1.73, "centre's_neighbours": [{"atoms": "Si2–N10", "group": "NH(Si), which leaves", "length_ang": 1.729, "bond_order": 0.75, "charge": -1.2, "hydrogen_bonds_accepted": 0}, {"atoms": "Si2–N1", "group": "NH₂", "length_ang": 1.718, "bond_order": 0.79, "charge": -1.05, "hydrogen_bonds_accepted": 0, "angle_from_the_leaving_atom": 104}, {"atoms": "Si2–N3", "group": "NH₂", "length_ang": 1.721, "bond_order": 0.82, "charge": -1.05, "hydrogen_bonds_accepted": 0, "angle_from_the_leaving_atom": 105}, {"atoms": "Si2–N4", "group": "NH(Si)", "length_ang": 1.73, "bond_order": 0.75, "charge": -1.19, "hydrogen_bonds_accepted": 0, "angle_from_the_leaving_atom": 118}], "highest_filled_eV": -9.228, "lowest_empty_eV": 0.846, "imaginary_modes_counted_as_real_per_cm": ["16i"]}, "etchant_with_its_waters": {"molecules": "HF + 3 H₂O", "highest_filled_eV": -11.694}}, "mechanism": "associative: the centre takes a new group, and the bond breaks afterwards", "lowest_path_found": [{"point": "the reactants' complex", "molecules": "Si₄H₁₅N₆⁺ + F⁻ + 3 H₂O", "free_energy_at_25_C_kJ_per_mol": {"ωB97M-V": 6.7, "PBE0-D3(BJ)": -2.7, "r²SCAN-D4": -1.3, "LC-ωPBE-D3(BJ)": -0.4, "ωB97M-V in C-PCM": 13.4}, "energy_without_thermal_terms_by_ωB97M-V_kJ_per_mol": -62.2, "centre": "Si2", "centre's_charge": 1.77, "centre's_neighbours": [{"atoms": "Si2–N10", "group": "NH(Si), which leaves", "length_ang": 1.703, "bond_order": 0.83, "charge": -1.2, "hydrogen_bonds_accepted": 0}, {"atoms": "Si2–N1", "group": "NH₂", "length_ang": 1.713, "bond_order": 0.83, "charge": -1.01, "hydrogen_bonds_accepted": 1, "angle_from_the_leaving_atom": 115}, {"atoms": "Si2–N3", "group": "NH₃", "length_ang": 1.832, "bond_order": 0.56, "charge": -0.81, "hydrogen_bonds_accepted": 0, "angle_from_the_leaving_atom": 107}, {"atoms": "Si2–N4", "group": "NH(Si)", "length_ang": 1.696, "bond_order": 0.83, "charge": -1.2, "hydrogen_bonds_accepted": 0, "angle_from_the_leaving_atom": 113}]}, {"point": "saddle 1", "what": "Between the two ends of its descents, Si2–F11 forms.", "unstable_mode_per_cm": "136i", "that_mode_mostly_changes": ["Si2–F11"], "free_energy_at_25_C_kJ_per_mol": {"ωB97M-V": 18.5, "PBE0-D3(BJ)": 19.6, "r²SCAN-D4": 16.6, "LC-ωPBE-D3(BJ)": 14.6, "ωB97M-V in C-PCM": 31.0}, "energy_without_thermal_terms_by_ωB97M-V_kJ_per_mol": -47.7, "centre": "Si2", "centre's_charge": 1.74, "centre's_neighbours": [{"atoms": "Si2–N10", "group": "NH(Si), which leaves", "length_ang": 1.711, "bond_order": 0.8, "charge": -1.17, "hydrogen_bonds_accepted": 0}, {"atoms": "Si2–N1", "group": "NH₃", "length_ang": 1.853, "bond_order": 0.54, "charge": -0.76, "hydrogen_bonds_accepted": 0, "angle_from_the_leaving_atom": 109}, {"atoms": "Si2–N3", "group": "NH₂", "length_ang": 1.715, "bond_order": 0.84, "charge": -0.99, "hydrogen_bonds_accepted": 1, "angle_from_the_leaving_atom": 127}, {"atoms": "Si2–N4", "group": "NH(Si)", "length_ang": 1.742, "bond_order": 0.74, "charge": -1.2, "hydrogen_bonds_accepted": 0, "angle_from_the_leaving_atom": 105}, {"atoms": "Si2–F11", "group": "F", "length_ang": 2.302, "bond_order": 0.17, "charge": -0.68, "hydrogen_bonds_accepted": 2, "angle_from_the_leaving_atom": 80}]}, {"point": "intermediate 1", "what": "an adduct", "molecules": "Si₄H₁₅N₆F + 3 H₂O", "free_energy_at_25_C_kJ_per_mol": {"ωB97M-V": -49.1, "PBE0-D3(BJ)": -43.9, "r²SCAN-D4": -51.0, "LC-ωPBE-D3(BJ)": -49.3, "ωB97M-V in C-PCM": -38.3}, "energy_without_thermal_terms_by_ωB97M-V_kJ_per_mol": -122.6, "centre": "Si2", "centre's_charge": 1.74, "centre's_neighbours": [{"atoms": "Si2–N10", "group": "NH(Si), which leaves", "length_ang": 1.735, "bond_order": 0.76, "charge": -1.18, "hydrogen_bonds_accepted": 0}, {"atoms": "Si2–N1", "group": "NH₃", "length_ang": 1.979, "bond_order": 0.44, "charge": -0.77, "hydrogen_bonds_accepted": 0, "angle_from_the_leaving_atom": 92}, {"atoms": "Si2–N3", "group": "NH₂", "length_ang": 1.754, "bond_order": 0.74, "charge": -1.0, "hydrogen_bonds_accepted": 1, "angle_from_the_leaving_atom": 122}, {"atoms": "Si2–N4", "group": "NH(Si)", "length_ang": 1.753, "bond_order": 0.72, "charge": -1.17, "hydrogen_bonds_accepted": 1, "angle_from_the_leaving_atom": 120}, {"atoms": "Si2–F11", "group": "F", "length_ang": 1.754, "bond_order": 0.43, "charge": -0.61, "hydrogen_bonds_accepted": 0, "angle_from_the_leaving_atom": 89}]}, {"point": "saddle 2", "what": "Between the two ends of its descents, H28 moves from O13 to N10 and H35 moves from O14 to O13.", "unstable_mode_per_cm": "849i", "that_mode_mostly_changes": ["O13–H35", "O14–H35"], "free_energy_at_25_C_kJ_per_mol": {"ωB97M-V": 9.1, "PBE0-D3(BJ)": 5.9, "r²SCAN-D4": -6.6, "LC-ωPBE-D3(BJ)": 4.5, "ωB97M-V in C-PCM": 17.6}, "energy_without_thermal_terms_by_ωB97M-V_kJ_per_mol": -53.3, "note": "By ωB97M-V, with the thermal terms, it lies under a neighbouring minimum, and so is no barrier from that side.", "centre": "Si2", "centre's_charge": 1.76, "centre's_neighbours": [{"atoms": "Si2–N10", "group": "NH₂(Si), which leaves", "length_ang": 1.857, "bond_order": 0.54, "charge": -0.99, "hydrogen_bonds_accepted": 0}, {"atoms": "Si2–N1", "group": "NH₃", "length_ang": 1.958, "bond_order": 0.47, "charge": -0.78, "hydrogen_bonds_accepted": 0, "angle_from_the_leaving_atom": 89}, {"atoms": "Si2–N3", "group": "NH₂", "length_ang": 1.707, "bond_order": 0.86, "charge": -1.03, "hydrogen_bonds_accepted": 0, "angle_from_the_leaving_atom": 116}, {"atoms": "Si2–N4", "group": "NH(Si)", "length_ang": 1.72, "bond_order": 0.79, "charge": -1.19, "hydrogen_bonds_accepted": 0, "angle_from_the_leaving_atom": 115}, {"atoms": "Si2–F11", "group": "F", "length_ang": 1.742, "bond_order": 0.44, "charge": -0.61, "hydrogen_bonds_accepted": 0, "angle_from_the_leaving_atom": 87}], "other_changing_bonds": [{"atoms": "N10–H28", "length_ang": 1.102, "bond_order": 0.66}, {"atoms": "O13–H28", "length_ang": 1.547, "bond_order": 0.19}, {"atoms": "O13–H35", "length_ang": 1.236, "bond_order": 0.41}, {"atoms": "O14–H35", "length_ang": 1.19, "bond_order": 0.46}]}, {"point": "intermediate 2", "what": "an adduct", "molecules": "Si₄H₁₆N₆F⁺ + OH⁻ + 2 H₂O", "free_energy_at_25_C_kJ_per_mol": {"ωB97M-V": 12.2, "PBE0-D3(BJ)": 11.3, "r²SCAN-D4": 1.3, "LC-ωPBE-D3(BJ)": 9.1, "ωB97M-V in C-PCM": 20.5}, "energy_without_thermal_terms_by_ωB97M-V_kJ_per_mol": -60.2, "note": "It's the same molecule as intermediate 4, but for its conformer and any protons away from the centre, with a like group named as the one that leaves. So no saddle need be crossed between them.", "centre": "Si2", "centre's_charge": 1.76, "centre's_neighbours": [{"atoms": "Si2–N10", "group": "NH₂(Si), which leaves", "length_ang": 1.874, "bond_order": 0.52, "charge": -0.97, "hydrogen_bonds_accepted": 0}, {"atoms": "Si2–N1", "group": "NH₃", "length_ang": 1.942, "bond_order": 0.48, "charge": -0.79, "hydrogen_bonds_accepted": 0, "angle_from_the_leaving_atom": 89}, {"atoms": "Si2–N3", "group": "NH₂", "length_ang": 1.705, "bond_order": 0.86, "charge": -1.03, "hydrogen_bonds_accepted": 0, "angle_from_the_leaving_atom": 115}, {"atoms": "Si2–N4", "group": "NH(Si)", "length_ang": 1.719, "bond_order": 0.8, "charge": -1.19, "hydrogen_bonds_accepted": 0, "angle_from_the_leaving_atom": 115}, {"atoms": "Si2–F11", "group": "F", "length_ang": 1.745, "bond_order": 0.44, "charge": -0.61, "hydrogen_bonds_accepted": 0, "angle_from_the_leaving_atom": 87}]}, {"point": "saddle 3", "what": "Between the two ends of its descents, H30 moves from N1 to O14.", "unstable_mode_per_cm": "999i", "that_mode_mostly_changes": ["N1–H30", "O14–H30"], "free_energy_at_25_C_kJ_per_mol": {"ωB97M-V": 13.3, "PBE0-D3(BJ)": 11.5, "r²SCAN-D4": 0.6, "LC-ωPBE-D3(BJ)": 10.0, "ωB97M-V in C-PCM": 20.1}, "energy_without_thermal_terms_by_ωB97M-V_kJ_per_mol": -49.9, "centre": "Si2", "centre's_charge": 1.75, "centre's_neighbours": [{"atoms": "Si2–N10", "group": "NH₂(Si), which leaves", "length_ang": 1.889, "bond_order": 0.5, "charge": -0.96, "hydrogen_bonds_accepted": 0}, {"atoms": "Si2–N1", "group": "NH₂", "length_ang": 1.866, "bond_order": 0.57, "charge": -0.89, "hydrogen_bonds_accepted": 1, "angle_from_the_leaving_atom": 90}, {"atoms": "Si2–N3", "group": "NH₂", "length_ang": 1.711, "bond_order": 0.85, "charge": -1.03, "hydrogen_bonds_accepted": 0, "angle_from_the_leaving_atom": 114}, {"atoms": "Si2–N4", "group": "NH(Si)", "length_ang": 1.729, "bond_order": 0.78, "charge": -1.18, "hydrogen_bonds_accepted": 0, "angle_from_the_leaving_atom": 115}, {"atoms": "Si2–F11", "group": "F", "length_ang": 1.784, "bond_order": 0.4, "charge": -0.61, "hydrogen_bonds_accepted": 0, "angle_from_the_leaving_atom": 84}], "other_changing_bonds": [{"atoms": "N1–H30", "length_ang": 1.308, "bond_order": 0.43}, {"atoms": "O14–H30", "length_ang": 1.209, "bond_order": 0.44}], "other_imaginary_modes_counted_as_real_per_cm": ["9i"]}, {"point": "intermediate 3", "what": "an adduct", "molecules": "Si₄H₁₅N₆F + 3 H₂O", "free_energy_at_25_C_kJ_per_mol": {"ωB97M-V": 4.0, "PBE0-D3(BJ)": 2.1, "r²SCAN-D4": 0.6, "LC-ωPBE-D3(BJ)": 2.7}, "energy_without_thermal_terms_by_ωB97M-V_kJ_per_mol": -69.2, "note": "It's the same molecule as intermediate 5, but for its conformer and any protons away from the centre, with a like group named as the one that leaves. So no saddle need be crossed between them.", "centre": "Si2", "centre's_charge": 1.77, "centre's_neighbours": [{"atoms": "Si2–N10", "group": "NH₂(Si), which leaves", "length_ang": 2.102, "bond_order": 0.36, "charge": -0.96, "hydrogen_bonds_accepted": 0}, {"atoms": "Si2–N1", "group": "NH₂", "length_ang": 1.75, "bond_order": 0.75, "charge": -0.99, "hydrogen_bonds_accepted": 1, "angle_from_the_leaving_atom": 87}, {"atoms": "Si2–N3", "group": "NH₂", "length_ang": 1.75, "bond_order": 0.77, "charge": -0.99, "hydrogen_bonds_accepted": 1, "angle_from_the_leaving_atom": 87}, {"atoms": "Si2–N4", "group": "NH(Si)", "length_ang": 1.746, "bond_order": 0.72, "charge": -1.19, "hydrogen_bonds_accepted": 0, "angle_from_the_leaving_atom": 90}, {"atoms": "Si2–F11", "group": "F", "length_ang": 1.717, "bond_order": 0.48, "charge": -0.65, "hydrogen_bonds_accepted": 0, "angle_from_the_leaving_atom": 175}]}, {"point": "saddle 4", "what": "Between the two ends of its descents, Si2–N10 breaks.", "unstable_mode_per_cm": "127i", "that_mode_mostly_changes": ["Si2–N10"], "free_energy_at_25_C_kJ_per_mol": {"ωB97M-V": 3.4, "PBE0-D3(BJ)": 3.7, "r²SCAN-D4": 1.8, "LC-ωPBE-D3(BJ)": 6.1, "ωB97M-V in C-PCM": 8.5}, "energy_without_thermal_terms_by_ωB97M-V_kJ_per_mol": -64.0, "note": "By ωB97M-V, with the thermal terms, it lies under a neighbouring minimum, and so is no barrier from that side.", "centre": "Si2", "centre's_charge": 1.81, "centre's_neighbours": [{"atoms": "Si2–N10", "group": "NH₂(Si), which leaves", "length_ang": 2.499, "bond_order": 0.19, "charge": -0.99, "hydrogen_bonds_accepted": 0}, {"atoms": "Si2–N1", "group": "NH₂", "length_ang": 1.734, "bond_order": 0.77, "charge": -1.0, "hydrogen_bonds_accepted": 1, "angle_from_the_leaving_atom": 81}, {"atoms": "Si2–N3", "group": "NH₂", "length_ang": 1.733, "bond_order": 0.79, "charge": -1.0, "hydrogen_bonds_accepted": 1, "angle_from_the_leaving_atom": 81}, {"atoms": "Si2–N4", "group": "NH(Si)", "length_ang": 1.725, "bond_order": 0.75, "charge": -1.2, "hydrogen_bonds_accepted": 0, "angle_from_the_leaving_atom": 86}, {"atoms": "Si2–F11", "group": "F", "length_ang": 1.673, "bond_order": 0.54, "charge": -0.63, "hydrogen_bonds_accepted": 0, "angle_from_the_leaving_atom": 173}]}, {"point": "the products' complex", "molecules": "Si₄H₁₇N₆OF + 2 H₂O", "free_energy_at_25_C_kJ_per_mol": {"ωB97M-V": -71.6, "PBE0-D3(BJ)": -65.7, "r²SCAN-D4": -78.0, "LC-ωPBE-D3(BJ)": -65.8, "ωB97M-V in C-PCM": -66.9}, "energy_without_thermal_terms_by_ωB97M-V_kJ_per_mol": -148.5, "centre": "Si2", "centre's_charge": 1.8, "centre's_neighbours": [{"atoms": "Si2–N10", "group": "NH₂(Si), which leaves", "length_ang": 5.052, "bond_order": 0, "charge": -1.01, "hydrogen_bonds_accepted": 1}, {"atoms": "Si2–N1", "group": "NH₂", "length_ang": 1.748, "bond_order": 0.75, "charge": -1.01, "hydrogen_bonds_accepted": 1}, {"atoms": "Si2–N3", "group": "NH₃", "length_ang": 2.024, "bond_order": 0.39, "charge": -0.77, "hydrogen_bonds_accepted": 0}, {"atoms": "Si2–N4", "group": "NH(Si)", "length_ang": 1.738, "bond_order": 0.75, "charge": -1.18, "hydrogen_bonds_accepted": 0}, {"atoms": "Si2–F11", "group": "F", "length_ang": 1.713, "bond_order": 0.48, "charge": -0.64, "hydrogen_bonds_accepted": 0}, {"atoms": "Si2–O12", "group": "OH", "length_ang": 1.674, "bond_order": 0.7, "charge": -0.93, "hydrogen_bonds_accepted": 1}]}], "another_path": {"mechanism": "associative: the centre takes a new group, and the bond breaks afterwards", "points": ["the reactants' complex", "saddle 1", "intermediate 1", "saddle 2", "intermediate 2", {"point": "intermediate 4", "what": "an adduct", "molecules": "Si₄H₁₆N₆F⁺ + OH⁻ + 2 H₂O", "free_energy_at_25_C_kJ_per_mol": {"r²SCAN-D4": 9.0}, "energy_without_thermal_terms_by_ωB97M-V_kJ_per_mol": -49.7, "note": "It's the same molecule as intermediate 2, but for its conformer and any protons away from the centre, with a like group named as the one that leaves. So no saddle need be crossed between them.", "centre": "Si2", "centre's_charge": 1.77, "centre's_neighbours": [{"atoms": "Si2–N10", "group": "NH(Si), which leaves", "length_ang": 1.738, "bond_order": 0.76, "charge": -1.18, "hydrogen_bonds_accepted": 0}, {"atoms": "Si2–N1", "group": "NH₂", "length_ang": 1.708, "bond_order": 0.86, "charge": -1.03, "hydrogen_bonds_accepted": 0, "angle_from_the_leaving_atom": 129}, {"atoms": "Si2–N3", "group": "NH₃", "length_ang": 1.986, "bond_order": 0.44, "charge": -0.79, "hydrogen_bonds_accepted": 0, "angle_from_the_leaving_atom": 91}, {"atoms": "Si2–N4", "group": "NH₂(Si)", "length_ang": 1.852, "bond_order": 0.54, "charge": -1.0, "hydrogen_bonds_accepted": 0, "angle_from_the_leaving_atom": 115}, {"atoms": "Si2–F11", "group": "F", "length_ang": 1.712, "bond_order": 0.49, "charge": -0.65, "hydrogen_bonds_accepted": 0, "angle_from_the_leaving_atom": 92}]}, {"point": "saddle 5", "what": "Between the two ends of its descents, H30 moves from N1 to O14.", "unstable_mode_per_cm": "953i", "that_mode_mostly_changes": ["N1–H30", "O14–H30"], "free_energy_at_25_C_kJ_per_mol": {"ωB97M-V": 19.3, "PBE0-D3(BJ)": 17.9, "r²SCAN-D4": 6.9, "LC-ωPBE-D3(BJ)": 18.2, "ωB97M-V in C-PCM": 23.7}, "energy_without_thermal_terms_by_ωB97M-V_kJ_per_mol": -42.0, "note": "By ωB97M-V, with the thermal terms, it lies under a neighbouring minimum, and so is no barrier from that side.", "centre": "Si2", "centre's_charge": 1.74, "centre's_neighbours": [{"atoms": "Si2–N10", "group": "NH(Si), which leaves", "length_ang": 1.733, "bond_order": 0.78, "charge": -1.18, "hydrogen_bonds_accepted": 0}, {"atoms": "Si2–N1", "group": "NH₂", "length_ang": 1.867, "bond_order": 0.57, "charge": -0.9, "hydrogen_bonds_accepted": 1, "angle_from_the_leaving_atom": 95}, {"atoms": "Si2–N3", "group": "NH₂", "length_ang": 1.708, "bond_order": 0.85, "charge": -1.03, "hydrogen_bonds_accepted": 0, "angle_from_the_leaving_atom": 130}, {"atoms": "Si2–N4", "group": "NH₂(Si)", "length_ang": 1.89, "bond_order": 0.5, "charge": -0.96, "hydrogen_bonds_accepted": 0, "angle_from_the_leaving_atom": 115}, {"atoms": "Si2–F11", "group": "F", "length_ang": 1.787, "bond_order": 0.4, "charge": -0.61, "hydrogen_bonds_accepted": 0, "angle_from_the_leaving_atom": 87}], "other_changing_bonds": [{"atoms": "N1–H30", "length_ang": 1.319, "bond_order": 0.42}, {"atoms": "O14–H30", "length_ang": 1.198, "bond_order": 0.45}], "other_imaginary_modes_counted_as_real_per_cm": ["18i"]}, {"point": "intermediate 5", "what": "an adduct", "molecules": "Si₄H₁₅N₆F + 3 H₂O", "energy_without_thermal_terms_by_ωB97M-V_kJ_per_mol": -60.4, "note": "It's the same molecule as intermediate 3, but for its conformer and any protons away from the centre, with a like group named as the one that leaves. So no saddle need be crossed between them.", "centre": "Si2", "centre's_charge": 1.77, "centre's_neighbours": [{"atoms": "Si2–N10", "group": "NH(Si), which leaves", "length_ang": 1.756, "bond_order": 0.7, "charge": -1.19, "hydrogen_bonds_accepted": 0}, {"atoms": "Si2–N1", "group": "NH₂", "length_ang": 1.748, "bond_order": 0.77, "charge": -1.0, "hydrogen_bonds_accepted": 1, "angle_from_the_leaving_atom": 119}, {"atoms": "Si2–N3", "group": "NH₂", "length_ang": 1.745, "bond_order": 0.77, "charge": -0.99, "hydrogen_bonds_accepted": 1, "angle_from_the_leaving_atom": 118}, {"atoms": "Si2–N4", "group": "NH₂(Si)", "length_ang": 2.08, "bond_order": 0.36, "charge": -0.96, "hydrogen_bonds_accepted": 0, "angle_from_the_leaving_atom": 90}, {"atoms": "Si2–F11", "group": "F", "length_ang": 1.723, "bond_order": 0.48, "charge": -0.66, "hydrogen_bonds_accepted": 0, "angle_from_the_leaving_atom": 95}]}, "intermediate 3", "saddle 4", "the products' complex"]}, "net_reaction": {"about": "That bond's reaction with the neutral reagent, between separate molecules in the continuum with no explicit water, each at 1 mol/L but for water, which is pure. Against eight measured equilibria, ωB97M-V's net reactions are 28 kJ/mol (109%) too favourable for the four in which HF replaces a borate's OH, and 6 (47%) off on average for the rest. Against the NBS tables (Wagman et al., J. Phys. Chem. Ref. Data 11, Suppl. 2, 1982), ωB97M-V in SMD hydrates a lone HF 14 kJ/mol (43%) too weakly, and a water 4 kJ/mol (16%) too strongly, which by itself makes the side with HF too high.", "smiles": "F + N[Si]1(N)N[SiH2]N[SiH2]N[SiH2]N1 >> N[SiH2]N[SiH2]N[SiH2]N[Si](N)(N)F", "free_energy_at_25_C_kJ_per_mol": {"ωB97M-V": -56.2, "PBE0-D3(BJ)": -57.0, "r²SCAN-D4": -62.8, "LC-ωPBE-D3(BJ)": -52.8, "CCSD(T)": -51.5, "ωB97M-V in C-PCM": -56.1}, "energy_without_thermal_terms_by_ωB97M-V_kJ_per_mol": -95.2}, "other_saddles_or_held_points": {"about": "These are the structures' own B3LYP-D4 energies, with no thermal terms, above the reactants' complex. None is on the paths above.", "list": [{"between": ["intermediate 3", "intermediate 1"], "is_a_saddle": true, "energy_kJ_per_mol": 43.0, "changing_bonds_ang": ["N–H 1.27", "O–H 1.03", "O–H 1.25", "O–H 1.55"]}]}, "starts_in_the_search": 10061, "series": ["Si(NH₂)₂ in a ring of NH and SiH₂, in which what changes is the ring's size", "Si(NH₂)₂–NH in the ring Si(NH₂)₂NH(SiH₂NH)₃ with each etchant"], "structures_ang": {"the separate cluster": ["N -0.972 -1.980 0.207", "Si -0.167 -1.132 -1.052", "N -0.027 -1.756 -2.649", "N -1.067 0.334 -1.237", "Si -1.996 1.265 -0.127", "N -0.983 2.306 0.817", "Si 0.700 2.142 1.166", "N 1.131 0.615 1.847", "Si 2.006 -0.684 1.114", "N 1.463 -1.007 -0.489", "H -1.987 -2.053 0.215", "H -0.551 -2.823 0.591", "H -0.854 -1.800 -3.241", "H 0.571 -2.563 -2.821", "H -0.847 0.830 -2.103", "H -2.775 0.340 0.734", "H -2.960 2.115 -0.875", "H -1.451 3.082 1.290", "H 1.017 3.260 2.091", "H 1.539 2.259 -0.052", "H 0.733 0.406 2.765", "H 3.460 -0.399 0.984", "H 1.839 -1.835 2.038", "H 2.175 -0.924 -1.214"], "the reactants' complex": ["N -1.325 -1.990 0.658", "Si 0.012 -0.919 0.610", "N -0.503 0.467 1.692", "N 0.238 -0.234 -0.925", "Si 1.593 -0.376 -1.987", "N 2.935 0.490 -1.325", "Si 2.919 1.714 -0.113", "N 2.709 0.957 1.436", "Si 2.882 -0.720 1.803", "N 1.450 -1.549 1.271", "F -2.470 1.822 0.659", "O -3.784 -0.448 0.394", "O -1.920 1.584 -1.910", "O -3.889 -0.420 -2.338", "H -1.433 -2.616 -0.142", "H -1.491 -2.515 1.518", "H -0.808 0.153 2.622", "H -1.309 1.048 1.276", "H -0.534 0.339 -1.303", "H 1.143 0.170 -3.291", "H 2.020 -1.783 -2.188", "H 3.858 0.235 -1.681", "H 1.809 2.676 -0.324", "H 4.205 2.451 -0.190", "H 2.671 1.580 2.246", "H 4.059 -1.341 1.148", "H 3.049 -0.834 3.273", "H 1.469 -2.568 1.359", "H -3.391 0.454 0.526", "H -4.760 -0.110 -2.628", "H -3.004 -1.041 0.507", "H -2.602 0.939 -2.197", "H -2.138 1.747 -0.955", "H 0.287 1.108 1.846", "H -3.948 -0.470 -1.348"], "saddle 1": ["N -0.733 1.179 -0.716", "Si -0.360 -0.239 0.418", "N -1.543 -0.403 1.650", "N -0.775 -1.558 -0.641", "Si -0.620 -1.797 -2.341", "N 0.441 -0.582 -2.974", "Si 2.158 -0.501 -2.708", "N 2.597 -1.692 -1.547", "Si 2.375 -1.659 0.169", "N 1.336 -0.355 0.609", "F 0.036 1.645 1.681", "O -1.846 3.448 1.764", "O 1.016 0.955 4.016", "O -3.517 1.491 0.644", "H -0.259 2.031 -0.397", "H -0.419 0.966 -1.675", "H -1.379 0.036 2.552", "H -1.982 -1.316 1.759", "H -1.182 -2.360 -0.156", "H -0.158 -3.190 -2.576", "H -1.903 -1.624 -3.074", "H 0.083 -0.074 -3.786", "H 2.894 -0.768 -3.969", "H 2.519 0.855 -2.227", "H 2.933 -2.577 -1.934", "H 3.651 -1.413 0.891", "H 1.864 -2.988 0.587", "H 1.767 0.389 1.155", "H -1.106 2.782 1.797", "H -3.068 2.275 1.032", "H -2.042 3.658 2.689", "H -1.743 1.385 -0.738", "H 1.311 0.041 3.894", "H -2.997 0.744 1.023", "H 0.651 1.216 3.130"], "intermediate 1": ["N -2.240 0.036 1.064", "Si -0.799 -0.422 -0.213", "N -1.317 -2.097 -0.179", "N 0.401 0.092 0.957", "Si 2.103 -0.163 0.723", "N 2.817 0.850 -0.483", "Si 2.507 1.078 -2.172", "N 1.012 1.831 -2.610", "Si -0.572 1.161 -2.820", "N -1.408 0.712 -1.377", "F 0.506 -0.821 -1.314", "O -0.225 -3.268 2.092", "O -1.555 -1.366 3.563", "O 0.235 3.016 0.759", "H -2.134 -0.468 1.964", "H -3.175 -0.180 0.705", "H -1.009 -2.661 -0.970", "H -2.301 -2.296 -0.004", "H 0.300 2.033 0.767", "H 2.412 -1.587 0.444", "H 2.755 0.203 2.008", "H 3.378 1.604 -0.081", "H 2.598 -0.212 -2.888", "H 3.588 1.987 -2.632", "H 1.024 2.850 -2.533", "H -0.457 0.013 -3.751", "H -1.401 2.218 -3.460", "H 0.734 -3.124 2.085", "H -0.554 -2.867 1.233", "H 0.417 3.253 -0.162", "H 0.117 0.181 1.932", "H -2.216 1.284 -1.139", "H -1.053 -2.097 3.124", "H -2.241 1.035 1.288", "H -2.245 -1.808 4.079"], "saddle 2": ["N -2.312 -0.901 -0.055", "Si -0.407 -1.291 -0.287", "N -0.780 -2.853 -0.864", "N -0.059 -0.762 1.313", "Si 1.527 -0.515 1.953", "N 2.514 0.621 1.096", "Si 3.360 0.439 -0.395", "N 2.461 0.807 -1.840", "Si 1.129 0.100 -2.644", "N -0.334 0.044 -1.577", "F 1.292 -1.550 -0.573", "O -2.248 0.541 3.179", "O -0.532 2.398 -0.379", "O -2.531 1.777 0.841", "H -2.718 -1.486 0.682", "H -2.864 -1.084 -0.899", "H -0.053 -3.519 -1.106", "H -1.706 -3.268 -0.860", "H -0.819 -0.428 1.910", "H 2.285 -1.787 2.023", "H 1.331 0.015 3.326", "H 2.382 1.593 1.386", "H 3.902 -0.934 -0.451", "H 4.469 1.426 -0.411", "H 2.684 1.734 -2.209", "H 1.340 -1.255 -3.182", "H 0.746 1.015 -3.744", "H -0.391 1.022 -1.072", "H -2.411 1.048 2.333", "H -2.494 0.091 0.223", "H -2.988 -0.080 3.243", "H -1.176 0.024 -2.166", "H 0.195 2.471 0.256", "H -3.240 2.415 0.682", "H -1.553 2.135 0.266"], "intermediate 2": ["N -2.306 -0.869 -0.059", "Si -0.421 -1.279 -0.277", "N -0.790 -2.841 -0.854", "N -0.062 -0.730 1.312", "Si 1.526 -0.494 1.952", "N 2.524 0.627 1.087", "Si 3.367 0.427 -0.403", "N 2.467 0.791 -1.850", "Si 1.148 0.074 -2.662", "N -0.333 0.044 -1.600", "F 1.279 -1.538 -0.568", "O -2.265 0.523 3.175", "O -0.500 2.507 -0.310", "O -2.604 1.689 0.881", "H -2.724 -1.463 0.665", "H -2.856 -1.034 -0.908", "H -0.064 -3.508 -1.096", "H -1.718 -3.252 -0.858", "H -0.822 -0.401 1.913", "H 2.272 -1.772 2.032", "H 1.335 0.049 3.320", "H 2.402 1.602 1.370", "H 3.898 -0.950 -0.454", "H 4.482 1.407 -0.429", "H 2.695 1.713 -2.229", "H 1.341 -1.295 -3.166", "H 0.773 0.973 -3.776", "H -0.385 0.991 -1.124", "H -2.463 1.011 2.305", "H -2.487 0.135 0.244", "H -2.976 -0.127 3.267", "H -1.172 0.015 -2.194", "H 0.207 2.523 0.352", "H -3.410 2.205 0.739", "H -1.358 2.247 0.204"], "saddle 3": ["N -2.302 -0.943 0.417", "Si -0.601 -1.295 -0.265", "N -1.011 -2.819 -0.926", "N 0.184 -0.903 1.224", "Si 1.882 -0.706 1.454", "N 2.647 0.510 0.484", "Si 3.094 0.455 -1.180", "N 1.876 0.923 -2.333", "Si 0.392 0.250 -2.844", "N -0.794 0.148 -1.469", "F 1.022 -1.452 -0.989", "O -1.266 0.629 3.880", "O -0.554 2.519 0.114", "O -2.406 1.299 1.551", "H -2.546 -1.618 1.147", "H -3.044 -1.027 -0.283", "H -0.336 -3.418 -1.390", "H -1.899 -3.279 -0.756", "H -0.398 -0.620 2.012", "H 2.612 -1.976 1.224", "H 2.055 -0.298 2.873", "H 2.643 1.446 0.894", "H 3.603 -0.899 -1.479", "H 4.170 1.457 -1.388", "H 2.025 1.862 -2.706", "H 0.434 -1.075 -3.485", "H -0.222 1.224 -3.776", "H -0.701 1.038 -0.919", "H -1.713 0.927 3.038", "H -2.405 0.230 0.985", "H -0.394 1.049 3.859", "H -1.754 0.177 -1.834", "H -1.265 2.147 0.719", "H -3.310 1.646 1.557", "H 0.279 2.392 0.591"], "intermediate 3": ["N -0.791 -0.999 -0.481", "Si -0.768 0.750 -0.514", "N -0.304 1.620 -1.960", "N -1.022 1.637 0.969", "Si -2.152 1.255 2.209", "N -1.878 -0.317 2.895", "Si -0.350 -0.843 3.499", "N 0.922 -1.045 2.326", "Si 1.853 0.177 1.571", "N 1.283 0.604 -0.078", "F -2.418 0.779 -0.988", "O 2.707 -1.439 -1.737", "O 0.016 0.133 -4.315", "O 0.289 -2.162 -2.781", "H -0.215 -1.452 0.226", "H 1.715 -0.047 -0.761", "H -0.816 0.226 -4.804", "H -1.041 2.225 -2.323", "H -0.326 2.339 1.217", "H -1.967 2.291 3.257", "H -3.556 1.250 1.735", "H -2.531 -1.049 2.609", "H -0.519 -2.146 4.179", "H 0.107 0.222 4.425", "H 1.152 -2.011 2.083", "H 1.759 1.419 2.363", "H 3.256 -0.267 1.416", "H 1.696 1.517 -0.303", "H 1.889 -1.760 -2.196", "H -1.729 -1.394 -0.425", "H 3.264 -1.076 -2.441", "H -0.123 0.650 -3.470", "H 0.573 2.136 -1.977", "H -0.146 -1.770 -1.970", "H 0.172 -1.454 -3.455"], "saddle 4": ["N -0.887 -0.932 -0.492", "Si -1.024 0.794 -0.584", "N -0.399 1.644 -1.958", "N -1.160 1.659 0.903", "Si -2.157 1.253 2.255", "N -1.839 -0.329 2.889", "Si -0.305 -0.879 3.460", "N 0.940 -1.060 2.262", "Si 1.907 0.185 1.568", "N 1.413 0.619 -0.063", "F -2.617 0.803 -1.095", "O 2.827 -1.605 -1.722", "O 0.033 0.147 -4.307", "O 0.337 -2.115 -2.718", "H -0.304 -1.286 0.265", "H 1.802 -0.028 -0.763", "H -0.788 0.187 -4.820", "H -1.066 2.312 -2.348", "H -0.479 2.399 1.063", "H -1.866 2.276 3.288", "H -3.596 1.260 1.898", "H -2.493 -1.056 2.592", "H -0.483 -2.197 4.108", "H 0.163 0.157 4.413", "H 1.183 -2.021 2.012", "H 1.745 1.404 2.391", "H 3.324 -0.256 1.553", "H 1.780 1.547 -0.298", "H 1.960 -1.831 -2.148", "H -1.790 -1.406 -0.450", "H 3.381 -1.276 -2.444", "H -0.156 0.669 -3.478", "H 0.509 2.097 -1.892", "H -0.126 -1.715 -1.929", "H 0.231 -1.420 -3.407"], "the products' complex": ["N 1.275 2.688 -1.097", "Si 0.099 1.663 -0.307", "N -0.321 3.199 0.942", "N -1.583 1.597 -0.739", "Si -2.375 0.575 -1.878", "N -2.461 -1.075 -1.361", "Si -2.553 -1.635 0.268", "N -1.037 -1.832 1.076", "Si -0.090 -3.248 1.280", "N 1.291 -3.218 0.209", "F 0.486 0.365 -1.357", "O 0.601 0.863 1.074", "O 3.785 1.515 -0.302", "O 2.708 -0.903 0.815", "H 1.249 3.697 -0.964", "H 1.446 2.486 -2.081", "H -0.753 4.008 0.486", "H -0.957 2.905 1.690", "H -2.204 2.291 -0.327", "H -1.752 0.560 -3.225", "H -3.736 1.165 -2.011", "H -2.186 -1.769 -2.059", "H -3.209 -2.963 0.291", "H -3.361 -0.632 1.003", "H -0.540 -0.948 1.238", "H 0.499 -3.358 2.637", "H -1.000 -4.400 1.048", "H 1.976 -3.965 0.350", "H 2.943 1.980 -0.541", "H 1.322 0.204 0.948", "H 2.241 -1.755 0.568", "H 3.486 0.644 0.025", "H 0.526 3.537 1.407", "H 3.106 -1.074 1.682", "H 1.078 -3.168 -0.790"], "intermediate 4": ["N -1.876 -0.920 1.754", "Si -1.276 -0.316 0.273", "N -0.195 0.996 1.300", "N 0.334 -1.021 -0.308", "Si 1.101 -0.386 -1.805", "N 1.559 1.249 -1.606", "Si 0.720 2.682 -2.112", "N -0.400 3.300 -0.948", "Si -1.982 2.666 -0.648", "N -1.924 0.944 -0.734", "F -2.100 -1.523 -0.618", "O 0.298 -3.942 -0.142", "O 1.857 -0.804 1.848", "O 1.447 -3.321 2.241", "H -2.521 -1.703 1.784", "H -1.687 -0.533 2.672", "H -0.718 1.461 2.047", "H 0.216 1.739 0.724", "H 1.055 -0.947 0.513", "H 2.277 -1.256 -2.018", "H 0.119 -0.503 -2.898", "H 2.389 1.406 -1.029", "H 1.720 3.741 -2.374", "H -0.020 2.298 -3.336", "H -0.137 4.160 -0.462", "H -2.396 3.189 0.679", "H -2.984 3.081 -1.662", "H -2.559 0.568 -1.438", "H 0.203 -2.049 -0.415", "H -0.587 -4.287 0.044", "H 0.710 -3.795 0.751", "H 1.679 -2.328 2.114", "H 2.778 -0.565 1.672", "H 0.610 0.485 1.733", "H 2.290 -3.768 2.406"], "saddle 5": ["N -2.019 0.541 0.511", "Si -0.532 0.005 -0.482", "N -1.038 -1.626 -0.532", "N 0.592 0.447 0.972", "Si 2.352 -0.007 0.866", "N 3.237 0.940 -0.242", "Si 3.262 1.061 -1.979", "N 1.978 1.948 -2.710", "Si 0.348 1.469 -3.050", "N -0.683 1.245 -1.682", "F 0.982 -0.473 -1.302", "O -3.671 -2.979 1.050", "O -0.185 -0.935 3.374", "O -2.657 -0.931 2.450", "H -2.853 0.545 -0.084", "H -1.936 1.503 0.852", "H -0.523 -2.340 -1.036", "H -1.909 -1.968 -0.137", "H 0.514 1.455 1.165", "H 2.375 -1.464 0.660", "H 2.871 0.315 2.216", "H 3.844 1.621 0.219", "H 3.321 -0.290 -2.574", "H 4.515 1.801 -2.272", "H 2.127 2.958 -2.729", "H 0.397 0.247 -3.889", "H -0.255 2.572 -3.845", "H -3.236 -3.781 1.373", "H -3.315 -2.244 1.624", "H -2.358 -0.208 1.543", "H 0.229 -0.013 1.841", "H -1.469 1.887 -1.603", "H 0.152 -1.842 3.324", "H -3.302 -0.459 2.997", "H -1.151 -0.997 3.111"], "intermediate 5": ["N -0.024 -0.372 2.195", "Si 0.620 -1.180 0.784", "N 0.216 -2.829 0.385", "N -1.134 -0.616 -0.182", "Si -1.188 -0.726 -1.977", "N -0.943 0.803 -2.708", "Si 0.537 1.676 -2.914", "N 1.150 2.333 -1.425", "Si 2.125 1.377 -0.341", "N 1.544 -0.240 -0.376", "F 1.995 -1.712 1.674", "O -0.115 2.389 2.736", "O -1.575 -3.668 2.426", "O -1.344 2.403 0.226", "H -1.036 -0.367 2.309", "H 0.396 -0.687 3.069", "H 0.975 -3.503 0.470", "H -0.338 -3.056 -0.437", "H -1.293 0.378 0.065", "H -0.154 -1.682 -2.407", "H -2.539 -1.226 -2.316", "H -1.787 1.377 -2.775", "H 1.518 0.726 -3.490", "H 0.284 2.809 -3.831", "H 1.317 3.342 -1.421", "H 2.057 1.995 1.001", "H 3.546 1.356 -0.783", "H 2.199 -0.852 -0.867", "H -1.919 -1.126 0.239", "H 0.019 1.420 2.549", "H -0.728 2.414 3.487", "H -1.897 -4.539 2.151", "H -0.946 -3.395 1.706", "H -0.982 2.511 1.134", "H -0.555 2.466 -0.354"]}, "run_times": ["search by a learned potential (OrbMol-v2) plus a model of solvation (35 atoms): 1,268 s on 32 vCPUs (AMD EPYC).", "convergence of saddles, with the descents to their ends, by B3LYP-D4 in C-PCM water, in PySCF, 6 runs (35 atoms): 596 to 1,199 s each on 16 vCPUs (Intel Xeon).", "relaxation of the lowest candidates by B3LYP-D4 in C-PCM water, in PySCF, 8 runs (35 atoms): 80 to 1,008 s each on 16 vCPUs (AMD EPYC, Intel Xeon).", "vibrations by B3LYP-D4 in C-PCM water, in PySCF, 12 runs (35 atoms): 958 to 1,825 s each on 32 vCPUs (AMD EPYC, Intel Xeon).", "def2-TZVPD single points in PySCF, in four functionals in SMD water, and in ωB97M-V also in C-PCM and a vacuum, 13 runs (35 atoms): 855 to 1,318 s each on 8 vCPUs (AMD EPYC, Intel Xeon).", "search by a learned potential (OrbMol-v2) plus a model of solvation, 3 runs (11 to 26 atoms): 130 to 298 s each on 16 vCPUs (AMD EPYC).", "relaxation of the lowest candidates by B3LYP-D4 in C-PCM water, in PySCF, 2 runs (24 to 26 atoms): 290 to 448 s each on 8 vCPUs (AMD EPYC).", "vibrations by B3LYP-D4 in C-PCM water, in PySCF, 2 runs (24 to 26 atoms): 806 to 965 s each on 16 vCPUs (AMD EPYC).", "relaxation of the lowest candidates by B3LYP-D4 in C-PCM water, in PySCF, 2 runs (2 to 11 atoms): 12 to 117 s each on 4 vCPUs (AMD EPYC).", "vibrations by B3LYP-D4 in C-PCM water, in PySCF, 2 runs (2 to 11 atoms): 7 to 113 s each on 4 vCPUs (AMD EPYC).", "search by a learned potential (OrbMol-v2) plus a model of solvation (2 atoms): 11 s on 4 vCPUs (AMD EPYC).", "def2-TZVPD single points in PySCF, in four functionals in SMD water, and in ωB97M-V also in C-PCM and a vacuum, 4 runs (2 to 26 atoms): 11 to 781 s each on 4 vCPUs (AMD EPYC)."]}